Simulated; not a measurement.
{"formula": "Pd3P2S8", "space_group": "P-3m1", "property": "band gap under pressure", "method": {"name": "r²SCAN+rVV10, from cells of slightly less and more volume with the shape and atoms relaxed, at 0 K", "program": "dft", "known_error": "In our tests of r²SCAN on nine mostly stiff crystals without moments, the gap's dE/d ln V was on average 1.0 eV from the measured one and its dE/dP 7 meV per GPa, though a soft crystal's error per GPa can be many times that."}, "notes": ["Its molecules, chains or layers are only weakly bound to one another, so the modulus, and any slope per GPa, is rough.", "The remaining notes are on the crystal's structure and ground state.", "The gap in r²SCAN+rVV10 is typically 20 to 30% too narrow, by our tests."], "caution": "Some of these results are doubtful; see the notes after them.", "structure": {"cell": {"a": 6.882, "c": 7.242}, "sites": [["Pd", "3e", 0.5, 0, 0], ["P", "2d", "1/3", "2/3", 0.3333], ["S", "2d", "1/3", "2/3", 0.5972], ["S", "6i", 0.1794, 0.8206, 0.1872]], "relaxed_in": "r²SCAN+rVV10", "starting_structure": "a measured one from the Crystallography Open Database"}, "values": {"gap_slope_with_pressure_meV_per_GPa": -53.4, "gap_slope_with_log_volume_eV": 1.01, "least_direct_gap_slope_with_log_volume_eV": 0.33, "hydrostatic_bulk_modulus_GPa": 18.9}, "measured": ["The measured bulk modulus is 17 GPa, with a fitted pressure derivative of 8.3, at room temperature, by x-ray diffraction under pressure, on a powder (Zhou et al., arXiv:2203.16943, 2022).", "A bulk modulus that is fitted to volumes under pressure depends on how fast the fit lets it rise with pressure, and can be off by several per cent. At room temperature it also tends to lie below its value at 0 K.", "Measured: bulk modulus 17 GPa (powder, synchrotron XRD in a diamond anvil cell)."], "ground_state": {"method": "r²SCAN+rVV10", "program": "dft", "energy_above_hull_meV_per_atom": 0, "band_gap_eV": 1.69, "magnetic_order": "none"}, "notes_on_the_results": {"notes": ["With 2% less and more volume (steps of 0.02 in ln V), and the shape and atoms relaxed, the pressure changes by +0.41 and −0.35 GPa, which is a bulk modulus of 18.9 GPa. Each 1% of volume changes a by 0.41% and c by 0.18%.", "The r²SCAN+rVV10 gap changes by −21 meV when squeezed and by +20 meV when stretched, so dE/d ln V is 1.01 eV and dE/dP is −53.4 meV per GPa.", "The least direct gap changes by −7 meV when squeezed and by +6 meV when stretched, so its dE/d ln V is 0.33 eV and its dE/dP is −17.6 meV per GPa.", "A slope of under 1 eV in the volume is within the method's error, so even its sign is unsure."]}, "run_times": {"this_property": ["r²SCAN+rVV10 relaxation in a fixed cell, 5 runs (13 atoms, 144 k-points): from 6 s (1 step) to 15 s (6 steps) on 16 vCPUs (AMD EPYC), summing to 49 s.", "r²SCAN+rVV10 single point with band energies, 2 runs (13 atoms, 48 k-points, bands at 36 k-points): 6 s each on 16 vCPUs (AMD EPYC).", "r²SCAN+rVV10 single point with band energies (13 atoms, 48 k-points, bands at 15 k-points): 11 s on 4 vCPUs (AMD EPYC).", "Together these used 17 vCPU-minutes."]}}